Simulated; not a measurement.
{"formula": "SrVF6", "space_group": "P-1", "property": "effective masses", "method": {"name": "r²SCAN+U without spin–orbit coupling or phonons, as the bare bands' conductivity masses, averaged over each edge's carriers at 300 K", "program": "The DFT code and BoltzTraP2 26.3.1"}, "notes": ["A carrier's mass is the harmonic mean over directions.", "The distance to the next band is the least at one k-point, among the states within 0.1 eV of the edge.", "A density-of-states mass is that of one band with both spins which would hold as many carriers.", "The moments are held in their order, which a real crystal may have lost at 300 K. Another order, even of nearly the same energy, can halve or double a heavy mass.", "Values are capped at 50 mₑ. A heavier mass is only rough, and the interpolation's noise can make it far too light.", "These masses can depend strongly on the U, and with the same U two codes differed by a quarter in one of our tests. Real carriers in such a crystal may hop as small polarons, which are left out.", "Coordinates of k are in the reciprocal axes of the conventional cell.", "The remaining notes are on the crystal's structure and ground state.", "In our tests on five chlorides and bromides, the gap in r²SCAN with a U was up to 1.5 eV too narrow. We have tested no fluoride, whose gap may be several eV too narrow.", "r²SCAN+U can choose the wrong magnetic order, or give one to a crystal that really has none.", "A U can give moments to a compound with one d electron that really has none, as it does the metal SrVO₃, and VO₂, whose ions really pair.", "With a U, an order of the d orbitals can distort a crystal far more than it really does."], "caution": "Some of these results are doubtful; see the notes after them.", "values": {"electron_mass_mₑ": 8.4, "electron_masses_by_direction_mₑ": {"at 9° from [10−1]": 6.5, "at 19° from [101]": 8.2, "at 11° from b": 12}, "electron_density_of_states_mass_mₑ": 4.1, "effective_density_of_conduction_states_at_300_K_per_cm3": 2e+20, "conduction_bottom_at": "zone-boundary point k = (0.5, −0.5, 0)", "distance_to_the_next_conduction_band_of_its_spin_eV": 0.09, "distance_to_the_conduction_bottom_of_the_other_spin_eV": 0.76, "hole_mass_mₑ": 37, "hole_masses_by_direction_mₑ": {"at 16° from the normal to the ab plane": 18, "at 23° from b": "over 50", "at 18° from a": "over 50"}, "hole_density_of_states_mass_mₑ": 19, "effective_density_of_valence_states_at_300_K_per_cm3": 2e+21, "valence_top_at": "zone-boundary point k = (0, 0.5, 0)", "distance_to_the_next_valence_band_of_its_spin_eV": 2.27, "distance_to_the_valence_top_of_the_other_spin_eV": 2.31}, "structure": {"cell": {"a": 4.626, "b": 4.646, "c": 4.819, "alpha": 98.12, "beta": 98.09, "gamma": 98.47}, "sites": [["Sr", "1a", 0, 0, 0], ["V", "1h", 0.5, 0.5, 0.5], ["F", "2i", 0.1886, 0.2582, 0.5767], ["F", "2i", 0.2504, 0.5716, 0.1878], ["F", "2i", 0.4251, 0.8165, 0.747]], "relaxed_in": "r²SCAN+U (U = 1 eV on V)", "starting_structure": "a calculated one from the Open Quantum Materials Database"}, "ground_state": {"method": "r²SCAN+U", "program": "dft", "energy_above_hull_meV_per_atom": 0, "magnetic_order": "ferromagnetic", "kind_of_order_is_decided_in_this_method": false}, "notes_on_the_results": {"notes": ["Holes, whose edge lies at the zone-boundary point k = (0, 0.5, 0): 18.5 mₑ at 16° from the normal to the ab plane, 58 at 23° from b and 98 at 18° from a, with a harmonic mean of 36.8. Their density-of-states mass, that of one band with both spins which would hold as many carriers as all their valleys do, is 18.7 mₑ. At the edge's own wavevector, the next band of its spin lies 2.59 eV lower. Among the states within 0.1 eV of the edge, that vertical distance falls to about 2.27 eV. The other spin's edge lies about 2.31 eV lower.", "The gap of these bands, 1.36 eV, is well under HSE06's, 3.30, but HSE06 can overstate the gaps of such compounds, so either may be the nearer.", "The remaining notes are on the crystal's structure and ground state.", "The crystal's relaxation moved far from the starting structure.", "The crystal's relaxation began in space group Fm-3m with 8 atoms in the primitive cell, and didn't keep that symmetry.", "The magnetic order is undecided, since the lowest states are too close to rank with confidence.", "The gap depends on the order: in r²SCAN+U and on the same k-points, another state, with opposed spins and no net moment, has a gap that is 0.11 eV wider."], "on_the_method": {"known_error": "We have no test on magnets or on bands as narrow as its electrons' and holes', whose masses depend strongly on the functional and the U, and whose real carriers often hop as small polarons."}}, "run_times": {"this_property": ["r²SCAN+U single point with band energies, 4 runs (8 atoms, 420 k-points, spin-polarised): from 16 s (bands at 146 k-points) to 18 s (bands at 295 k-points) on 16 vCPUs (AMD EPYC), summing to 67 s.", "BoltzTraP2, band interpolation and Boltzmann transport (8 atoms, 3 bands, 401 irreducible k-points): 6 s on 4 vCPUs (Intel Xeon).", "Together these used 18 vCPU-minutes."]}}